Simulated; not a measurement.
{"material": "amorphous SiO₂/largely crystalline HfO₂ with an oxide layer of 50% Ce and 50% Nb", "family": "dipole layers between amorphous silica and largely crystalline hafnia", "design": {"dopant": "Nb", "codopant": "Ce", "share": 50}, "added_cations_1e14_per_cm2": {"Ce": 3.63, "Nb": 3.63}, "method": "Learned potentials made this structure. NEP89 quenched the two films, and PET-MAD relaxed them, and then, with every mass set to 25 u, melted the middle of the stack at 5000 K, held it at 3200 K for 4.5 ps, cooled it to 1400 K in 9 ps and then to 100 K, and relaxed it. r²SCAN at 500 eV (PAW, Γ point, dipole correction) then relaxed it for up to 12 steps, towards 0.12 eV/Å. Atoms tagged 0 stayed where the potentials put them, and those tagged 2 moved as one body. The undoped stacks' and crystalline oxides' values were calculated beforehand in the DFT code, with the same PAW files. A threshold shift is the vacuum step of a blank, which is the same stack with a layer of HfO₂, less this stack's.", "check_against_measurements": "This method missed its check: for six elements, differences between mean shifts were 0.32 V off, where 0.25 was allowed and predicting no change gives 0.44. That supports a large change's direction, and not its size. The other quantities are unchecked. No measured shift was compared for Ce. No measured shift was compared for Nb.", "limits": "There is no silicon channel, gate metal or fixed charge, and the layer was put at the interface by hand. The potentials have no explicit long-range electrostatics. PET-MAD's energies favour large dipoles more than r²SCAN's do, so it probably exaggerates differences between layers. The slab's free faces can set its gap. The melt's height is fixed by an assumed volume for each oxide, which the added thickness mostly repeats.", "note": "This is one small glass. Its step scatters from glass to glass by 0.6 to 1.2 V, depending on the layer, so only the mean of many is a prediction. A state's shares are as the DFT code divides it among the atoms, and another division would give other shares.", "zero_of_the_shifts": "The blank only adds HfO₂ to HfO₂, which should shift nothing, yet its vacuum step lies 0.26 ± 0.05 V from that of the stack with no layer, for an unknown cause. So the zero of these shifts is unsure by about that much, and those from the blank were mostly more negative than the measured ones.", "threshold_shift_of_all_cells_V": {"mean": -0.477, "standard_error": 0.052, "cells": 123, "mean_from_the_stack_with_no_layer": -0.204}, "r2SCAN": {"vacuum_step_hafnia_less_silica_eV": -1.635, "slab_gap_eV": 1.312, "highest_filled_state_shares": {"O": 0.95, "Si": 0.01, "Hf": 0.02, "Nb": 0.0, "Ce": 0.02}, "lowest_empty_state_shares": {"O": 0.04, "Si": 0.0, "Hf": 0.0, "Nb": 0.01, "Ce": 0.96}, "threshold_shift_V": -0.156, "largest_force_left_eV_per_angstrom": 0.098, "dopants": {"Ce": {"effective_coordination_number": 5.26, "oxygen_bond_angstrom": 2.253, "share_of_its_oxygens_on_Si": 0.3, "share_of_its_oxygens_on_Hf": 0.6}, "Nb": {"effective_coordination_number": 5.23, "oxygen_bond_angstrom": 1.964, "share_of_its_oxygens_on_Si": 0.25, "share_of_its_oxygens_on_Hf": 0.5}}, "Si_O_Si_bridges": 41, "oxygens_on_one_Si": 14, "O_O_bonds": 0}, "structure_from_the_learned_potentials": {"cell_angstrom": [10.5, 10.5, 30.0], "elements": "O O Si O Si O Si O O O O Si O Si O O Si O O O O O O Si O O O O Si O O O Si Si Si O O Si O O Si O Si O O Si Si O O Si O Si Si O Si Si O O O O O O O O O O O Si O O Si Si Hf O O Hf O Hf Hf O O O O O O Hf O Hf O O O O O Hf Hf O Hf Hf O O Hf Hf O O Hf Hf Hf O O Hf O Hf O O O O O O Hf Hf O O O Hf O Hf O O O O O O O O O O O O Hf O O O Hf Hf Nb O Ce O O Ce O Ce O O O O O O Nb O O Nb O Ce Nb O O O O O", "tags": "11100011000100101010111111001111011110100100110001010000101110011011010122222211221222221121222212211121121121211122221212121121112111112112112111111111111111111111111111", "positions_angstrom": [[6.203, 2.686, 10.268], [2.915, 5.89, 9.938], [0.36, 5.103, 11.934], [10.055, 2.446, 9.191], [4.059, 4.326, 6.241], [10.076, 6.903, 8.032], [2.239, 6.913, 10.948], [10.263, 7.172, 13.956], [9.13, 8.247, 6.154], [6.52, 6.773, 7.996], [8.006, 0.011, 6.086], [6.082, 9.271, 11.582], [5.602, 4.932, 6.175], [1.937, 6.441, 5.933], [1.157, 7.62, 9.978], [5.473, 0.71, 6.823], [3.539, 8.443, 13.046], [7.048, 4.171, 8.228], [3.891, 7.102, 13.908], [9.766, 10.467, 7.939], [8.969, 0.316, 10.387], [5.735, 8.344, 10.275], [4.059, 1.073, 10.681], [3.022, 1.731, 9.66], [5.219, 5.045, 9.78], [9.796, 6.071, 11.244], [3.003, 5.303, 5.395], [2.064, 6.485, 7.558], [8.691, 10.336, 11.927], [3.27, 3.3, 9.896], [0.839, 4.036, 10.81], [5.365, 2.308, 12.716], [3.913, 1.186, 6.667], [8.22, 6.295, 11.211], [6.563, 4.162, 9.777], [7.748, 6.535, 12.763], [1.642, 6.066, 12.204], [9.46, 9.825, 6.449], [7.594, 4.839, 10.803], [7.665, 1.368, 8.28], [1.809, 9.397, 6.19], [7.993, 7.359, 9.989], [6.841, 5.403, 7.172], [6.835, 9.361, 8.199], [4.995, 9.192, 12.792], [0.417, 2.498, 10.585], [6.793, 7.977, 9.054], [0.389, 10.054, 5.665], [3.007, 0.001, 5.958], [2.149, 7.687, 17.138], [3.948, 2.685, 5.948], [3.726, 4.703, 9.303], [1.074, 7.456, 8.393], [0.328, 6.162, 5.628], [9.141, 1.09, 8.955], [9.542, 6.713, 6.506], [6.3, 6.785, 15.324], [3.537, 4.511, 7.721], [6.292, 0.3, 11.113], [6.438, 2.431, 15.192], [10.232, 2.114, 11.986], [3.166, 1.264, 8.113], [1.465, 8.93, 7.753], [3.799, 2.297, 14.848], [3.214, 8.018, 11.516], [2.218, 7.992, 5.428], [10.041, 9.876, 12.673], [5.461, 1.649, 11.249], [8.254, 5.712, 6.392], [1.571, 1.42, 10.258], [6.946, 0.243, 7.329], [5.175, 2.888, 14.214], [9.918, 8.882, 24.168], [2.914, 2.384, 22.599], [8.163, 4.788, 24.595], [8.167, 0.974, 23.079], [9.913, 2.386, 22.596], [4.665, 0.974, 23.083], [4.709, 5.135, 18.966], [2.28, 8.697, 18.438], [2.915, 7.632, 22.583], [1.166, 10.026, 24.6], [8.143, 9.004, 20.788], [8.169, 10.03, 24.6], [9.917, 5.105, 22.78], [6.417, 8.883, 24.172], [6.415, 10.359, 22.79], [1.168, 6.22, 23.063], [8.626, 8.758, 14.989], [8.213, 3.785, 20.405], [4.663, 10.03, 24.605], [1.087, 1.22, 20.865], [9.921, 7.632, 22.58], [2.917, 3.638, 24.181], [6.416, 3.641, 24.176], [8.164, 2.344, 24.552], [2.897, 2.509, 20.46], [9.915, 3.639, 24.178], [9.918, 10.359, 22.784], [6.479, 9.27, 18.903], [4.876, 0.126, 19.184], [8.182, 10.382, 19.327], [4.668, 2.342, 24.556], [7.984, 0.746, 17.199], [6.431, 7.73, 20.41], [1.166, 0.973, 23.078], [9.958, 2.662, 20.477], [1.199, 9.006, 20.703], [1.166, 7.584, 24.538], [9.84, 7.815, 20.479], [1.167, 4.782, 24.596], [1.171, 5.219, 19.255], [6.378, 3.646, 18.485], [4.466, 9.01, 20.345], [6.416, 5.106, 22.775], [8.169, 7.59, 24.534], [6.412, 2.385, 22.596], [2.918, 5.103, 22.782], [2.887, 7.792, 20.474], [8.167, 6.223, 23.061], [1.248, 1.19, 17.336], [4.668, 4.787, 24.596], [6.363, 6.321, 18.857], [2.916, 8.881, 24.17], [6.586, 1.294, 19.154], [0.298, 9.054, 14.314], [1.162, 2.339, 24.553], [4.757, 6.516, 20.946], [2.588, 4.941, 15.24], [3.629, 7.321, 16.57], [6.418, 7.636, 22.582], [4.769, 1.251, 20.925], [1.111, 6.469, 20.914], [2.963, 0.849, 19.221], [8.247, 1.247, 20.971], [8.113, 6.545, 20.925], [4.67, 7.589, 24.534], [8.407, 3.229, 16.921], [6.488, 2.736, 20.539], [2.916, 10.357, 22.787], [9.831, 1.267, 18.932], [2.74, 3.674, 18.699], [4.667, 6.222, 23.061], [1.088, 10.393, 19.189], [6.694, 2.092, 17.118], [7.636, 9.072, 12.07], [2.87, 2.945, 16.582], [8.048, 1.056, 12.852], [4.511, 4.758, 16.955], [8.284, 5.046, 18.408], [4.673, 3.746, 20.481], [9.198, 2.443, 13.759], [10.24, 3.8, 18.694], [2.238, 9.173, 13.66], [1.146, 8.343, 16.047], [0.474, 3.353, 16.021], [9.92, 0.981, 15.303], [5.12, 4.505, 14.248], [4.521, 6.027, 15.343], [9.886, 6.36, 19.034], [3.023, 6.22, 19.203], [8.107, 7.089, 14.61], [8.914, 5.932, 15.898], [0.637, 5.623, 15.257], [10.042, 1.93, 16.924], [9.86, 9.236, 18.911], [1.355, 6.232, 17.374], [10.333, 4.437, 13.323], [4.9, 1.387, 17.34], [1.23, 3.748, 20.765]]}, "structure_after_r2SCAN": {"cell_angstrom": [10.5, 10.5, 30.0], "elements": "O O Si O Si O Si O O O O Si O Si O O Si O O O O O O Si O O O O Si O O O Si Si Si O O Si O O Si O Si O O Si Si O O Si O Si Si O Si Si O O O O O O O O O O O Si O O Si Si Hf O O Hf O Hf Hf O O O O O O Hf O Hf O O O O O Hf Hf O Hf Hf O O Hf Hf O O Hf Hf Hf O O Hf O Hf O O O O O O Hf Hf O O O Hf O Hf O O O O O O O O O O O O Hf O O O Hf Hf Nb O Ce O O Ce O Ce O O O O O O Nb O O Nb O Ce Nb O O O O O", "tags": "11100011000100101010111111001111011110100100110001010000101110011011010122222211221222221121222212211121121121211122221212121121112111112112112111111111111111111111111111", "positions_angstrom": [[6.218, 2.69, 10.142], [2.916, 5.882, 9.938], [0.426, 5.084, 11.844], [10.055, 2.446, 9.191], [4.059, 4.326, 6.241], [10.076, 6.903, 8.032], [2.276, 6.95, 10.922], [10.474, 7.311, 13.863], [9.13, 8.247, 6.154], [6.52, 6.773, 7.996], [8.006, 0.011, 6.086], [6.176, 9.314, 11.523], [5.602, 4.932, 6.175], [1.937, 6.441, 5.933], [1.166, 7.635, 9.977], [5.473, 0.71, 6.823], [3.656, 8.544, 12.941], [7.048, 4.171, 8.228], [4.09, 7.164, 13.7], [9.766, 10.467, 7.939], [9.026, 0.318, 10.384], [5.764, 8.326, 10.289], [4.124, 1.049, 10.674], [3.072, 1.716, 9.664], [5.224, 5.081, 9.778], [9.865, 5.952, 11.041], [3.003, 5.303, 5.395], [2.064, 6.485, 7.558], [8.81, 10.293, 11.908], [3.341, 3.28, 9.901], [0.964, 3.979, 10.802], [5.644, 2.285, 12.591], [3.913, 1.186, 6.667], [8.306, 6.289, 11.145], [6.562, 4.196, 9.763], [8.01, 6.585, 12.72], [1.676, 6.08, 12.177], [9.46, 9.825, 6.449], [7.574, 4.863, 10.814], [7.665, 1.368, 8.28], [1.809, 9.397, 6.19], [8.029, 7.377, 9.963], [6.841, 5.403, 7.172], [6.835, 9.361, 8.199], [5.066, 9.343, 12.7], [0.456, 2.475, 10.552], [6.793, 7.977, 9.054], [0.389, 10.054, 5.665], [3.007, 0.001, 5.958], [2.551, 7.698, 16.898], [3.948, 2.685, 5.948], [3.739, 4.7, 9.3], [1.074, 7.456, 8.393], [0.328, 6.162, 5.628], [9.141, 1.09, 8.955], [9.542, 6.713, 6.506], [6.613, 6.874, 15.128], [3.537, 4.511, 7.721], [6.426, 0.302, 10.957], [6.926, 2.583, 14.934], [10.227, 2.139, 11.951], [3.166, 1.264, 8.113], [1.465, 8.93, 7.753], [4.262, 2.327, 14.769], [3.235, 8.089, 11.445], [2.218, 7.992, 5.428], [10.193, 9.796, 12.545], [5.565, 1.624, 11.132], [8.254, 5.712, 6.392], [1.616, 1.403, 10.262], [6.946, 0.243, 7.329], [5.563, 2.953, 14.044], [10.502, 8.982, 23.899], [3.498, 2.485, 22.33], [8.747, 4.889, 24.326], [8.75, 1.075, 22.811], [10.496, 2.487, 22.327], [5.249, 1.075, 22.814], [5.254, 5.23, 18.686], [2.735, 8.715, 18.179], [3.498, 7.732, 22.314], [1.75, 10.127, 24.331], [8.721, 9.088, 20.542], [8.753, 10.131, 24.332], [10.5, 5.205, 22.511], [7.0, 8.984, 23.903], [6.998, 10.459, 22.522], [1.751, 6.32, 22.794], [8.897, 8.882, 14.996], [8.758, 3.867, 20.095], [5.246, 10.13, 24.336], [1.66, 1.318, 20.586], [10.505, 7.733, 22.311], [3.5, 3.738, 23.912], [6.999, 3.741, 23.907], [8.747, 2.445, 24.283], [3.459, 2.575, 20.194], [10.498, 3.739, 23.909], [10.501, 10.459, 22.515], [7.066, 9.346, 18.655], [5.452, 0.201, 18.917], [8.753, 10.452, 19.088], [5.251, 2.443, 24.287], [8.569, 0.823, 16.939], [7.005, 7.799, 20.139], [1.75, 1.074, 22.809], [10.514, 2.752, 20.217], [1.779, 9.117, 20.466], [1.75, 7.684, 24.27], [10.418, 7.91, 20.218], [1.75, 4.883, 24.327], [1.723, 5.292, 19.033], [6.923, 3.71, 18.133], [5.021, 9.081, 20.044], [7.0, 5.206, 22.506], [8.752, 7.69, 24.265], [6.995, 2.486, 22.327], [3.501, 5.203, 22.513], [3.445, 7.879, 20.208], [8.75, 6.324, 22.792], [1.775, 1.246, 17.07], [5.251, 4.887, 24.328], [6.93, 6.38, 18.582], [3.499, 8.981, 23.902], [7.171, 1.381, 18.898], [0.489, 9.276, 14.279], [1.745, 2.44, 24.284], [5.333, 6.599, 20.664], [2.96, 4.976, 14.954], [4.018, 7.383, 16.301], [7.002, 7.736, 22.313], [5.344, 1.338, 20.653], [1.684, 6.571, 20.657], [3.538, 0.923, 18.942], [8.827, 1.342, 20.71], [8.684, 6.625, 20.646], [5.253, 7.69, 24.265], [8.978, 3.241, 16.524], [7.049, 2.821, 20.285], [3.5, 10.458, 22.518], [10.387, 1.349, 18.674], [3.268, 3.741, 18.474], [5.25, 6.322, 22.792], [1.663, 10.472, 18.936], [7.212, 2.145, 16.891], [7.702, 9.082, 12.065], [3.191, 3.144, 16.32], [8.198, 0.97, 12.91], [4.938, 4.866, 16.688], [8.858, 5.144, 18.119], [5.253, 3.825, 20.177], [9.251, 2.479, 13.73], [10.781, 3.893, 18.435], [2.417, 9.322, 13.606], [1.443, 8.288, 15.872], [0.948, 3.372, 15.785], [10.454, 0.889, 15.041], [5.486, 4.564, 13.982], [4.877, 6.097, 15.07], [10.453, 6.458, 18.778], [3.568, 6.292, 18.942], [8.453, 7.204, 14.529], [9.261, 6.023, 15.824], [0.987, 5.755, 15.002], [10.53, 1.902, 16.67], [10.43, 9.326, 18.661], [1.861, 6.179, 17.109], [10.389, 4.488, 13.264], [5.532, 1.309, 17.052], [1.781, 3.834, 20.531]]}, "run_times": ["melt and quench of 2 cells with the learned potential PET-MAD, 64 runs (170 atoms): 2,594 to 6,460 s each on 4 vCPUs (AMD EPYC, Intel Xeon).", "r²SCAN relaxation, 128 runs (170 atoms): 470 to 13,228 s each on 16 vCPUs (AMD EPYC, Intel Xeon).", "HSE06 single point, 4 runs (170 atoms): 803 to 1,091 s each on 16 vCPUs (AMD EPYC)."]}